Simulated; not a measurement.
{"formula": "Bi2Te3", "space_group": "C2/m", "property": "Seebeck coefficient against doping and temperature", "of": {"carriers": "electrons"}, "method": {"name": "Boltzmann equation at a constant relaxation time, on r²SCAN's bands with spin–orbit coupling and without rVV10", "program": "The DFT code and BoltzTraP2 26.3.1", "known_error": "In our tests on six undoped semimetals at 300 K, it had the wrong sign in four, and missed the measured coefficients by 9 to 177 μV/K. In later tests with the DFT code on ScAs and WSi₂, whose bands overlap by over 1 eV, it had the right signs, and missed their small coefficients by up to 7 μV/K. In our tests on 18 doped crystals with gaps under 1 eV in r²SCAN, it missed 76 measured coefficients by 24 μV/K in the median, and nine in ten by under 100. Our checks add no k-points between the lines that a note describes, so a value can occasionally be off by several times what they show, above all where many bands cross near an edge, as in a supercell."}, "notes": ["The undoped values hang on the gap, and the coefficient above all on the assumption that electrons and holes have the same relaxation time.", "Each mass is that of one parabolic band with as many electrons and the same conductivity or Seebeck coefficient. Those are of the electrons alone, and count the undoped crystal's own among them.", "The values without an axis are for grains of all orientations side by side. In so low a symmetry the axes are the conductivity's principal ones, which are found anew at each doping and temperature.", "While one sign of carrier conducts, the coefficient depends on how the relaxation time changes with energy, and not on its length. The second set of values has scattering in proportion to the density of states, which in doped crystals missed measurements by more, nearly always falling short, and sometimes had the wrong sign.", "Doping only moves the Fermi level in the static crystal's bands, which is crude at 10²¹ per cm³. Phonon drag and polarons are left out, and whether the crystal can be so doped or so heated isn't calculated.", "The remaining notes are on the crystal's structure and ground state.", "Without spin–orbit coupling, the gap in r²SCAN+rVV10 of a compound of Pb, Bi or Po can be far wider than the real one, as it is in PbTe and Bi₂Te₃.", "With spin–orbit coupling a gap in r²SCAN+rVV10 is usually too narrow, so it needn't be nearer the real one than the gap without."], "caution": "Some of these results are doubtful; see the notes after them.", "values": {"net_doping_per_cm3": [1e+18, 1e+19, 1e+20, 1e+21], "seebeck_coefficient_microvolt_per_K": {"300 K": [-82, -152, -60, -19], "600 K": [-39, -67, -104, -37], "900 K": [-22, -32, -92, -55]}, "seebeck_coefficient_with_scattering_by_density_of_states_microvolt_per_K": {"300 K": [-140, -108, -16, 6], "600 K": [-100, -97, -41, 28], "900 K": [-77, -75, -54, 33]}, "seebeck_coefficient_by_axis_microvolt_per_K": {"best conducting": {"300 K": [-133, -162, -64, -6], "600 K": [-107, -123, -110, -18], "900 K": [-90, -96, -114, -36]}, "second": {"300 K": [-77, -149, -52, -28], "600 K": [5, -33, -93, -42], "900 K": [38, 24, -66, -52]}, "third": {"300 K": [42, -120, -62, -33], "600 K": [42, 13, -109, -68], "900 K": [17, 8, -78, -95]}}, "conductivity_over_relaxation_time_1e18_per_ohm_m_s": {"300 K": [1.0, 2.1, 13, 45], "600 K": [4.5, 4.8, 12, 43], "900 K": [9.1, 9.3, 12, 39]}, "conductivity_over_relaxation_time_by_axis_1e18_per_ohm_m_s": {"best conducting": {"300 K": [1.4, 3.1, 21, 60], "600 K": [6.1, 6.8, 18, 58], "900 K": [12, 12, 18, 54]}, "second": {"300 K": [1.1, 2.3, 13, 45], "600 K": [5.0, 5.2, 11, 40], "900 K": [10, 10, 12, 35]}, "third": {"300 K": [0.54, 0.83, 5.1, 30], "600 K": [2.5, 2.5, 4.9, 30], "900 K": [5.2, 5.2, 6.2, 29]}}, "undoped_seebeck_coefficient_microvolt_per_K": {"300 K": -56, "600 K": -35, "900 K": -21}, "undoped_seebeck_coefficient_with_scattering_by_density_of_states_microvolt_per_K": {"300 K": -138, "600 K": -101, "900 K": -77}, "undoped_seebeck_coefficient_by_axis_microvolt_per_K": {"best conducting": {"300 K": -114, "600 K": -105, "900 K": -90}, "second": {"300 K": -46, "600 K": 10, "900 K": 39}, "third": {"300 K": 71, "600 K": 45, "900 K": 18}}, "undoped_conductivity_over_relaxation_time_1e18_per_ohm_m_s": {"300 K": 0.99, "600 K": 4.5, "900 K": 9.1}, "undoped_conductivity_over_relaxation_time_by_axis_1e18_per_ohm_m_s": {"best conducting": {"300 K": 1.3, "600 K": 6.0, "900 K": 12}, "second": {"300 K": 1.1, "600 K": 5.0, "900 K": 10}, "third": {"300 K": 0.55, "600 K": 2.5, "900 K": 5.2}}, "undoped_carriers_of_each_sign_per_cm3": {"300 K": 3.4e+18, "600 K": 2.2e+19, "900 K": 6.1e+19}, "fermi_level_above_the_conduction_band_bottom_eV": {"300 K": [0.0, 0.03, 0.16, 0.45], "600 K": [0.02, 0.04, 0.14, 0.43], "900 K": [0.05, 0.05, 0.12, 0.41]}, "conductivity_mass_in_electron_masses": {"300 K": [0.14, 0.15, 0.22, 0.62], "600 K": [0.2, 0.2, 0.25, 0.66], "900 K": [0.28, 0.29, 0.32, 0.72]}, "seebeck_mass_in_electron_masses": {"300 K": [0.37, 0.38, 0.44, 0.64], "600 K": [0.42, 0.43, 0.46, 0.62], "900 K": [0.48, 0.48, 0.5, 0.63]}, "highest_power_factor_over_relaxation_time_1e10_W_per_m_K2_s": {"300 K": 6.1, "600 K": 13, "900 K": 17}, "doping_at_that_power_factor_per_cm3": {"300 K": 3e+19, "600 K": 1e+20, "900 K": 3e+20}, "seebeck_coefficient_at_that_power_factor_microvolt_per_K": {"300 K": -115, "600 K": -100, "900 K": -90}, "gap_of_these_bands_eV": 0.05}, "structure": {"cell": {"a": 15.743, "b": 4.322, "c": 10.221, "beta": 94.42}, "sites": [["Bi", "4i", 0.0225, 0, 0.2891], ["Bi", "4i", 0.2319, 0, 0.6937], ["Te", "4i", 0.1737, 0, 0.1364], ["Te", "4i", 0.3641, 0, 0.5049], ["Te", "4i", 0.4288, 0, 0.1387]], "relaxed_in": "r²SCAN+rVV10", "starting_structure": "a calculated one from the Materials Cloud three-dimensional crystals database, as copied in the data set Massive Atomic Diversity"}, "ground_state": {"method": "r²SCAN+rVV10", "program": "dft", "energy_above_hull_meV_per_atom": 66, "magnetic_order": "none"}, "notes_on_the_results": {"notes": ["The undoped crystal's own electrons and holes change the coefficient by 10 μV/K or more up to 10¹⁹ per cm³ at 300 K, up to 10¹⁹ at 600 K and up to 10²⁰ at 900 K, and the second set's often at heavier doping and lower temperature too. Those values hang on the gap, and on giving electrons and holes the same relaxation time. r²SCAN usually makes a gap too narrow. HSE06 gives these bands a gap of 0.13 eV.", "The bands have a gap of 0.05 eV, against a gap of 0.36 eV without spin–orbit coupling. A narrow gap or an overlap can change much with the method, and these results with it.", "Within 0.3 eV of their bottom, the conduction bands have minima at a point near k = (0.05, 0, 0.14) (2 valleys) and at a point near k = (0.79, 0, −0.14) (2 valleys, 0.01 eV higher). Here k is in the reciprocal axes of the conventional cell. Valleys with a barrier of under 15 meV between them count as one. Where two bands cross, the interpolation can make the crossing look like a valley.", "The sums count the calculated bands' states within 1.2 eV of the band edges, with BoltzTraP2's limit on the Fermi function's argument (fd._FD_XMAX) set to 60. For the second set, our script finds the mean squared velocity at each energy in bins of 0.005 meV, on up to eight randomly shifted k-meshes.", "BoltzTraP2 interpolated the bands from 2,221 k-points that symmetry leaves distinct, and misses further points near the edges by about 1 meV. The crystal's lattice planes lie up to 10.2 Å apart, so each k-point near a band edge was put on a line of 12 across the zone, at right angles to those planes. As a check, the sums were repeated with lines of half as many, and with a Fourier series that is smoother from one line to the next, and on a coarser mesh of the interpolated bands, each time with other random shifts. That changes the given tables of Seebeck coefficients and conductivities by 2% or less, with a coefficient's size taken as at least 86 μV/K and at most 500.", "The highest power factor is sought among the dopings of 10¹⁷ to 10²¹ per cm³ that give the coefficient the carriers' own sign, and leave the Fermi level within 0.5 eV of the gap. At 900 K its coefficient is under 100 μV/K in size, so the carriers' own conduction of heat would leave a poor thermoelectric.", "The remaining notes are on the crystal's structure and ground state.", "The crystal lies 66 meV per atom above another structure of this formula, a measured one (COD 9012064) in space group R-3m."]}, "run_times": {"this_property": ["r²SCAN single point, 2 runs (10 atoms): 9 s (36 k-points) and 16 s (120 k-points) on 4 vCPUs (AMD EPYC).", "r²SCAN single point with band energies, 3 runs (10 atoms, 81 k-points): from 9 s (bands at 47 k-points) to 14 s (bands at 132 k-points) on 16 vCPUs, summing to 35 s.", "r²SCAN single point with band energies (10 atoms, 81 k-points, bands at 20 k-points): 16 s on 4 vCPUs (AMD EPYC).", "r²SCAN+SOC single point with band energies, 12 runs (10 atoms, 60 k-points): from 29 s (bands at 36 k-points) to 4.5 min (bands at 248 k-points) on 16 vCPUs, summing to 29 min.", "BoltzTraP2, band interpolation and Boltzmann transport, 4 runs (10 atoms, 9 bands): from 76 s to 2.3 min (both of those: 2,221 irreducible k-points) on 4 vCPUs (AMD EPYC), summing to 7.3 min.", "BoltzTraP2, band interpolation and search for valleys (10 atoms, 9 bands, 741 irreducible k-points): 16 s on 4 vCPUs (AMD EPYC).", "Together these used 8.5 vCPU-hours."]}}